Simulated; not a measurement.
{"formula": "Ta4ZnB", "space_group": "P4/mcc", "property": "orbital make-up of the electronic states", "method": {"name": "r²SCAN, with Löwdin's projections of the states", "program": "our DFT code", "known_error": "In our tests on 61 crystals, our DFT code and VASP agreed within 0.05 eV on a centre and 1 point on a share nine times in ten, but another choice of orbitals often changes a share by 10 to 60% of itself, and typically moves a centre by 0.1 eV, or by 0.3 for an early metal's d and 0.7 for a metal's p."}, "notes": ["Our DFT code projects the states on free atoms' orbitals, made orthogonal by Löwdin's method, and our own script averages over energy, so counts and shares are approximate.", "A shell's centre is the mean energy of the middle 80% of its filled states, over all its element's atoms, and its marks are the means around their 10% and 90% points. Its count includes its share of the bonds, so a formally empty shell has one too.", "In our tests against measurement (in arXiv:1505.05245 and arXiv:2007.11150), r²SCAN put the d states of Zn and Cd 1.6 to 3.2 eV too high.", "Energies are from the Fermi level, and states are counted down to −17 eV. A shell may have gaps between its marks, so its centre is a mean and needn't be a level. Weight in a distant band can pull a mark far out, and the centre too.", "Densities of states are of both spins, and are converged to about 5%, except beside narrow peaks and in dips. Those at the Fermi level are averaged over about 0.1 eV, so beside a steep edge they take in its tail.", "The rest of the states lies in shells that aren't named, such as most elements' outer s, or in no orbital, as between the atoms. Most metals' empty p shells aren't projected on, so their neighbours' counts and shares take in part of that weight.", "These states are calculated without spin–orbit coupling, which would split Ta 5d."], "values": {"filled_shells": {"Ta 5d": {"electrons_per_atom": 4.1, "centre_eV": -2.19, "lower_mark_eV": -5.4, "upper_mark_eV": -0.6}, "Zn 3d": {"electrons_per_atom": 9.9, "centre_eV": -7.31, "lower_mark_eV": -7.8, "upper_mark_eV": -6.9}, "B 2p": {"electrons_per_atom": 2.6, "centre_eV": -3.53, "lower_mark_eV": -6.6, "upper_mark_eV": -1.3}}, "states_at_the_fermi_level_per_eV_per_atom": 0.49, "mean_states_per_eV_per_atom_in_ranges_from_the_fermi_level": {"−1.5 to 0 eV": 0.8, "−0.3 to 0 eV": 0.45, "0 to 0.3 eV": 0.56, "0 to 1.5 eV": 0.43}, "shares_at_the_fermi_level_percent": {"Ta 5d": 83, "B 2p": 3, "Zn 3d": 1, "the rest": 13}, "states_at_the_fermi_level_per_eV_per_atom_of_its_element": {"Ta 5d": 0.61, "Zn 3d": 0.031, "B 2p": 0.086}}, "structure": {"cell": {"a": 6.029, "c": 4.967}, "sites": [["Ta", "8m", 0.1816, 0.3613, 0], ["Zn", "2a", 0, 0, 0.25], ["B", "2c", 0.5, 0.5, 0.25]], "relaxed_in": "r²SCAN", "starting_structure": "a calculated one from the Alexandria database"}, "ground_state": {"method": "r²SCAN", "program": "our DFT code", "energy_above_hull_meV_per_atom": 10, "magnetic_order": "none"}, "notes_on_the_results": {"notes": ["Within 1.5 eV of the Fermi level the density of states, per eV and atom and averaged over about 0.1 eV, is highest (1.29) at −1.15 eV. It stays above half of that from −2.38 to −0.68 eV, which reaches beyond those 1.5 eV. Within 1.5 eV of the Fermi level it is lowest (0.23) at +1.15 eV."]}, "run_times": {"this_property": ["Our DFT code, r²SCAN single point with density of states (12 atoms, 252 k-points, 1,573-point k-mesh for the density of states): 17 s on 16 vCPUs (AMD EPYC)."]}}